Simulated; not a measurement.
{"material": "Pm-3m CuAu₃(110) on Pm-3n V₃Sb(110)", "family": "joints between two conductors", "design": {"substrate": "V3Sb", "film": "CuAu3", "fit": 1}, "method": "One abrupt interface between two stoichiometric slabs in vacuum, at 0 K, with the film strained to the substrate. Indices are on the axes of each space group's standard setting. Each crystal was relaxed beforehand in r²SCAN+rVV10 in VASP. The learned potential PET-MAD ranked its faces and endings, and with D3 chose the arrangement, and but for magnetic metals and some other magnets set the film's thinning and inner displacements and each slab's far face, which DFT holds as they are. r²SCAN+rVV10 in our DFT code (PAW, 480 eV, dipole correction) relaxed up to 6 Å on each side of the interface, and the same atoms of each slab alone, for up to three pairs of endings. The values are those of the pair with the highest work of separation less the cost of its two cuts, which is the potential's less what the bare slabs gain in DFT.", "check_against_measurements": {"summary": "The works were compared with published values for 30 pairs. The 6 pairs of solid elements, whose values rest on estimated surface energies, were 0.27 J/m² off (root mean square), but the 24 of a metal on a carbide, nitride or boride, mostly measured as liquid drops and then raised by 28% (the median by which the solid metals' calculated surface energies exceed their liquids' measured surface tensions), were 1.3 J/m² too high on average, and their differences hardly beat predicting none (1.15 against 1.26 J/m²). The work functions of 41 faces, nearly all of elements, were 0.31 eV off, and 0.11 eV too low on average. Works between other compounds, and the distance, are unchecked. About a fifth of the library was added after this comparison: most of its magnets, ordered alloys and semimetals, every crystal of over 24 atoms, and those with Pr, Nd or a noble gas.", "properties": {"work of separation": {"bar": "missed, with an error in a change of 1.18 J/m², against a bar of 0.45 and 1.44 for predicting no change", "least_change_taken_as_resolved": "1.45 J/m²"}, "contact potential": {"bar": "missed, with an error in a change of 0.41 eV, against a bar of 0.30 and 0.82 for predicting no change", "least_change_taken_as_resolved": "0.45 eV"}}}, "warnings": ["Nothing tests how far the two crystals would react in time, or whether this interface could be grown. Other faces, endings or oxygen contents can give very different values."], "substrate": {"formula": "V3Sb", "space_group": "Pm-3n", "lattice_lengths_A": [4.899, 4.899, 4.899], "face": "(110)", "cells_in_the_ending": 1, "outer_planes_before_relaxing": "V₂, V₂ at 0.9 Å, V₂ at 1.7 Å, Sb₂ at 2.6 Å", "on_the_relaxed_bare_face": "each element's outermost atom lies at a depth of 0.0 Å for V and 2.5 Å for Sb", "bare_work_function_eV": 3.87}, "film": {"formula": "CuAu3", "space_group": "Pm-3m", "lattice_lengths_A": [3.999, 3.999, 3.999], "face": "(110)", "cells_in_the_ending": 1, "outer_planes_before_relaxing": "Au₂, CuAu at 1.4 Å, Au₂ at 2.8 Å", "on_the_relaxed_bare_face": "each element's outermost atom lies at a depth of 0.0 Å for Au and 1.3 Å for Cu", "note": "The lattice lengths are the unstrained crystal's, and the bare levels the strained film's.", "bare_work_function_eV": 5.09}, "fit": "3 cells of CuAu₃(110) on 2 of V₃Sb(110), with [1-11] along [1-10], in 67.9 Å² and 124 atoms; the film is strained by +0.0% and +0.0% in the plane and +0.4% along its normal", "values": {"work_of_separation_J_per_m2": 4.49, "shortest_distance_across_A": 2.56, "contact_potential_eV": 1.22}, "standard_errors": {"work_of_separation_J_per_m2": 0.06, "contact_potential_eV": 0.18, "shortest_distance_across_A": 0.06}, "definitions": {"work_of_separation_J_per_m2": "The energy to part the interface into two relaxed slabs, with the film still strained.", "shortest_distance_across_A": "The shortest distance between an atom of the substrate and one of the film.", "contact_potential_eV": "The film's work function less the substrate's, on the bare faces that join.", "standard_errors": "Rough allowances for tied endings, a field in a slab, charge in r²SCAN's bands or a semimetal's gap on the k-mesh. They aren't statistical, and leave out the method's own error."}, "search": ["the learned potential PET-MAD, with D3's dispersion, relaxed 80 placings of 9 pairs of endings, and has a work of separation of 4.79 J/m² for this one", "V₃Sb ends, before relaxing and in one cell of its face, in V₂, V₂ at 0.9 Å, V₂ at 1.7 Å, Sb₂ at 2.6 Å", "CuAu₃ ends, before relaxing and in one cell of its face, in Au₂, CuAu at 1.4 Å, Au₂ at 2.8 Å"], "other_endings": ["in the same DFT with CuAu₃ ending in CuAu, Au₂ at 1.4 Å, CuAu at 2.8 Å, which ranks 0.11 J/m² behind: contact potential +0.85 eV and work of separation 4.38 J/m², with a bare work function of 4.72 eV for CuAu₃ and Cu–V nearest across (its joined cell's furthest atom, of V, moved 0.72 Å)", "in the same DFT with CuAu₃ ending in Au, CuAu at 1.4 Å, Au₂ at 2.8 Å (the cut goes through a plane of Au₂, and leaves it partly filled, with Au), which ranks 0.24 J/m² behind: contact potential +1.00 eV and work of separation 4.37 J/m², with a bare work function of 4.88 eV for CuAu₃ and Au–V nearest across (its joined cell's furthest atom, of Au, moved 2.06 Å; less sure, for a rearranged joined cell)", "another pair of endings ties with the first, in this ranking or in the potential's alone, so its values could have come first"], "bonding": "shortest distance across 2.56 Å (Au–V, the film's atom first); contacts within 1.17 times their covalent radii and 0.7 Å of both atoms' shortest: Au–V 47.1 per nm² at 2.56–3.11 Å, Cu–V 2.9 per nm² at 2.65–2.71 Å", "structure": {"cell_A": [[0.0, 6.928, 0.0], [-9.797, 0.0, 0.0], [0.0, 0.0, 40.32]], "symbols": "Sb Sb V V V V V V Sb Sb V V V V V V Sb Sb V V V V V V Sb Sb V V V V V V Sb Sb V V V V V V Sb Sb V V V V V V Sb Sb V V V V V V Sb Sb V V V V V V Cu Au Au Au Cu Au Au Au Cu Au Au Au Cu Au Au Au Cu Au Au Au Cu Au Au Au Cu Au Au Au Cu Au Au Au Cu Au Au Au Cu Au Au Au Cu Au Au Au Cu Au Au Au Cu Au Au Au Cu Au Au Au Cu Au Au Au", "substrate_atoms": 64, "positions_from_the_learned_potential_A": [[-4.9, 0.01, 6.79], [-2.45, 3.45, 6.79], [-2.45, 6.1, 7.7], [-4.9, 4.29, 7.7], [-3.68, 1.73, 8.58], [-1.22, 1.73, 8.58], [-2.45, 4.38, 9.37], [-4.9, 6.01, 9.36], [-4.9, 3.47, 10.28], [-2.45, 6.93, 10.28], [-2.45, 2.59, 11.12], [-4.9, 0.88, 11.12], [-3.67, 5.2, 11.98], [-1.22, 5.2, 11.98], [-2.45, 0.87, 12.85], [-4.9, 2.6, 12.85], [-4.9, 0.0, 13.72], [-2.45, 3.46, 13.72], [-2.45, 6.06, 14.56], [-4.9, 4.34, 14.55], [-3.67, 1.72, 15.42], [-1.22, 1.72, 15.42], [-2.43, 4.32, 16.32], [-4.91, 6.06, 16.31], [-4.85, 3.44, 17.1], [-2.47, 0.03, 17.15], [-2.4, 2.57, 18.09], [-4.91, 0.92, 18.09], [-3.8, 5.27, 18.92], [-1.34, 5.09, 18.64], [-1.75, 0.62, 19.73], [-5.08, 2.9, 19.71], [-9.8, 0.01, 6.79], [-7.35, 3.45, 6.79], [-7.35, 6.1, 7.7], [-0.0, 4.29, 7.7], [-8.57, 1.73, 8.58], [-6.12, 1.73, 8.58], [-7.35, 4.38, 9.37], [-0.0, 6.01, 9.36], [-0.0, 3.47, 10.28], [-7.35, 6.93, 10.28], [-7.35, 2.59, 11.12], [-9.8, 0.88, 11.12], [-8.57, 5.2, 11.98], [-6.12, 5.2, 11.98], [-7.35, 0.87, 12.85], [0.0, 2.6, 12.85], [0.0, 0.0, 13.72], [-7.35, 3.46, 13.72], [-7.35, 6.06, 14.55], [-0.0, 4.34, 14.54], [-8.56, 1.72, 15.41], [-6.12, 1.73, 15.42], [-7.32, 4.32, 16.31], [-0.02, 6.06, 16.31], [-9.74, 3.44, 17.08], [-7.37, 0.02, 17.12], [-7.31, 2.56, 18.07], [-9.79, 0.92, 18.09], [-8.71, 5.29, 18.89], [-6.24, 5.11, 18.64], [-6.69, 0.63, 19.69], [-0.17, 2.89, 19.67], [-1.61, 0.8, 33.39], [-3.25, 5.41, 33.53], [-2.44, 3.09, 32.36], [-4.05, 0.82, 32.36], [-3.26, 5.42, 30.82], [-1.62, 0.8, 30.78], [-4.07, 0.79, 29.44], [-2.43, 3.12, 29.44], [-1.62, 0.8, 28.02], [-3.25, 5.42, 28.02], [-2.44, 3.11, 26.6], [-4.07, 0.8, 26.6], [-3.25, 5.42, 25.19], [-1.61, 0.8, 25.18], [-4.07, 0.82, 23.74], [-2.46, 3.09, 23.73], [-1.63, 0.78, 22.38], [-3.17, 5.46, 22.41], [-2.63, 3.24, 20.73], [-4.09, 0.71, 20.82], [-4.88, 3.11, 33.39], [-6.51, 0.8, 33.53], [-5.71, 5.4, 32.36], [-7.32, 3.12, 32.36], [-6.52, 0.8, 30.82], [-4.88, 3.11, 30.78], [-7.34, 3.1, 29.44], [-5.69, 5.42, 29.44], [-4.88, 3.11, 28.02], [-6.52, 0.8, 28.02], [-5.7, 5.42, 26.6], [-7.33, 3.11, 26.6], [-6.52, 0.83, 25.19], [-4.9, 3.1, 25.19], [-7.35, 3.16, 23.69], [-5.69, 5.47, 23.82], [-4.88, 3.09, 22.4], [-6.52, 0.9, 22.32], [-5.61, 5.29, 21.09], [-7.55, 3.37, 20.69], [-8.15, 5.42, 33.39], [-9.78, 3.11, 33.53], [-8.98, 0.78, 32.36], [-0.79, 5.43, 32.36], [-9.79, 3.11, 30.82], [-8.15, 5.42, 30.78], [-0.81, 5.41, 29.44], [-8.96, 0.81, 29.44], [-8.15, 5.42, 28.02], [-9.78, 3.11, 28.02], [-8.97, 0.8, 26.6], [-0.8, 5.42, 26.6], [-9.77, 3.08, 25.2], [-8.14, 5.41, 25.22], [-0.76, 5.37, 23.82], [-8.92, 0.77, 23.76], [-8.07, 5.47, 22.35], [-0.05, 2.98, 22.37], [-9.03, 0.66, 20.83], [-0.67, 5.33, 21.07]], "relaxed_positions_A": [[-4.9, 0.01, 6.79], [-2.45, 3.45, 6.79], [-2.45, 6.1, 7.7], [-4.9, 4.29, 7.7], [-3.68, 1.73, 8.58], [-1.22, 1.73, 8.58], [-2.45, 4.38, 9.37], [-4.9, 6.01, 9.36], [-4.9, 3.47, 10.28], [-2.45, 6.93, 10.28], [-2.45, 2.59, 11.12], [-4.9, 0.88, 11.12], [-3.67, 5.2, 11.98], [-1.22, 5.2, 11.98], [-2.45, 0.87, 12.85], [-4.9, 2.6, 12.85], [-4.9, 0.0, 13.72], [-2.45, 3.46, 13.72], [-2.45, 6.06, 14.61], [-4.9, 4.35, 14.6], [-3.67, 1.72, 15.43], [-1.21, 1.73, 15.45], [-2.42, 4.33, 16.32], [-4.89, 6.05, 16.31], [-4.85, 3.44, 17.14], [-2.45, 0.04, 17.2], [-2.39, 2.6, 18.16], [-4.89, 0.92, 18.13], [-3.79, 5.26, 18.91], [-1.33, 5.1, 18.75], [-1.64, 0.61, 19.8], [-4.99, 2.91, 19.75], [-9.8, 0.01, 6.79], [-7.35, 3.45, 6.79], [-7.35, 6.1, 7.7], [-0.0, 4.29, 7.7], [-8.57, 1.73, 8.58], [-6.12, 1.73, 8.58], [-7.35, 4.38, 9.37], [-0.0, 6.01, 9.36], [-0.0, 3.47, 10.28], [-7.35, 6.93, 10.28], [-7.35, 2.59, 11.12], [-9.8, 0.88, 11.12], [-8.57, 5.2, 11.98], [-6.12, 5.2, 11.98], [-7.35, 0.87, 12.85], [0.0, 2.6, 12.85], [0.0, 0.0, 13.72], [-7.35, 3.46, 13.72], [-7.35, 6.05, 14.59], [-0.01, 4.36, 14.59], [-8.57, 1.72, 15.43], [-6.11, 1.74, 15.45], [-7.31, 4.33, 16.32], [-0.01, 6.05, 16.31], [-9.75, 3.45, 17.12], [-7.35, 0.03, 17.17], [-7.3, 2.59, 18.16], [-9.77, 0.94, 18.14], [-8.71, 5.28, 18.9], [-6.22, 5.12, 18.74], [-6.58, 0.63, 19.75], [-0.05, 2.9, 19.72], [-1.48, 0.8, 33.42], [-3.12, 5.42, 33.57], [-2.31, 3.09, 32.39], [-3.92, 0.82, 32.39], [-3.12, 5.42, 30.85], [-1.49, 0.8, 30.81], [-3.94, 0.79, 29.47], [-2.3, 3.12, 29.47], [-1.49, 0.8, 28.05], [-3.12, 5.42, 28.05], [-2.3, 3.11, 26.63], [-3.94, 0.8, 26.63], [-3.1, 5.43, 25.23], [-1.47, 0.82, 25.24], [-3.93, 0.82, 23.78], [-2.36, 3.13, 23.77], [-1.52, 0.83, 22.44], [-2.98, 5.51, 22.42], [-2.52, 3.24, 20.81], [-4.01, 0.75, 20.86], [-4.75, 3.11, 33.42], [-6.38, 0.8, 33.57], [-5.58, 5.4, 32.39], [-7.19, 3.13, 32.39], [-6.39, 0.8, 30.85], [-4.75, 3.11, 30.81], [-7.21, 3.1, 29.47], [-5.56, 5.43, 29.47], [-4.75, 3.11, 28.05], [-6.38, 0.8, 28.05], [-5.57, 5.42, 26.63], [-7.2, 3.11, 26.63], [-6.39, 0.83, 25.25], [-4.78, 3.09, 25.25], [-7.22, 3.18, 23.73], [-5.51, 5.46, 23.88], [-4.75, 3.06, 22.45], [-6.41, 0.89, 22.39], [-5.41, 5.28, 21.16], [-7.44, 3.39, 20.77], [-8.01, 5.42, 33.42], [-9.65, 3.11, 33.57], [-8.84, 0.78, 32.39], [-0.65, 5.44, 32.39], [-9.65, 3.11, 30.85], [-8.02, 5.42, 30.81], [-0.68, 5.41, 29.47], [-8.83, 0.81, 29.47], [-8.02, 5.42, 28.05], [-9.65, 3.11, 28.05], [-8.83, 0.8, 26.63], [-0.67, 5.42, 26.63], [-9.64, 3.07, 25.25], [-7.99, 5.42, 25.26], [-0.61, 5.35, 23.89], [-8.8, 0.75, 23.8], [-7.88, 5.5, 22.38], [0.07, 2.97, 22.46], [-8.92, 0.71, 20.89], [-0.47, 5.31, 21.15]], "largest_force_eV_per_A": 0.077}, "run_times": ["structure search with the learned potential PET-MAD and D3 (124 atoms): 348 s on 16 vCPUs (AMD EPYC).", "r²SCAN+rVV10 relaxation of a slab in our DFT code, 7 runs (60 to 124 atoms): 49 to 1,217 s each on 16 vCPUs (Intel Xeon).", "r²SCAN+rVV10 single point of a slab in our DFT code, 3 runs (124 atoms): 238 to 654 s each on 60 vCPUs (AMD EPYC, Intel Xeon).", "r²SCAN+rVV10 single point of a slab in our DFT code, 4 runs (60 to 64 atoms): 136 to 248 s each on 16 vCPUs (Intel Xeon)."]}